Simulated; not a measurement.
{"formula": "Nb8Zn", "space_group": "I4/mmm", "property": "electric field gradients and quadrupole couplings", "method": {"name": "r²SCAN", "program": "dft", "known_error": "In our tests on 74 crystals, 83 quadrupole couplings of various elements lay typically 10% from the measured ones, and within 25% four times in five, though small ones can be far off."}, "notes": ["The gradients are for atoms at rest. Vzz is the tensor's principal value of largest size. A coupling is the size of eQVzz/h, for the isotope's tabulated quadrupole moment Q (Stone, IAEA, INDC(NDS)-0833, 2021). A site's number counts its element's sites in the structure's order."], "caution": "Some of these results are doubtful; see the notes after them.", "values": {"sites": {"Nb1": {"Vzz_1e21_V_per_m2": 1.85, "asymmetry": 0.86, "Vzz_axis": "at right angles to c", "isotope": "93Nb", "quadrupole_coupling_size_MHz": 14.3, "highest_NQR_line_MHz": 2.24}, "Nb2": {"Vzz_1e21_V_per_m2": 3.32, "asymmetry": 0.49, "Vzz_axis": "at right angles to c", "isotope": "93Nb", "quadrupole_coupling_size_MHz": 25.7, "highest_NQR_line_MHz": 4.2}, "Zn": {"Vzz_1e21_V_per_m2": -0.57, "asymmetry": 0.0, "isotope": "67Zn", "quadrupole_coupling_size_MHz": 1.69, "highest_NQR_line_MHz": 0.507}}}, "structure": {"cell": {"a": 9.679, "c": 3.387}, "sites": [["Nb", "8h", 0.336, 0.336, 0], ["Nb", "8i", 0.3291, 0, 0], ["Zn", "2a", 0, 0, 0]], "relaxed_in": "r²SCAN", "starting_structure": "a calculated one from the Alexandria database"}, "ground_state": {"method": "r²SCAN", "program": "dft", "energy_above_hull_meV_per_atom": 38, "magnetic_order": "none"}, "notes_on_the_results": {"notes": ["By Löwdin's projections, Nb1's d orbitals hold 4.40 electrons, and dxy + dx²−y² − (dxz + dyz)/2 − dz² is −0.08, with z along the axis of Vzz; Nb2's d orbitals hold 4.39 electrons, and dxy + dx²−y² − (dxz + dyz)/2 − dz² is 0.00, with z along the axis of Vzz. These counts move charge from anions to cations, so they compare only between sites with like neighbours, and to about 0.03 electron. A positive imbalance makes Vzz more positive, but uneven p orbitals, which aren't counted, often outweigh it.", "At Zn, a coarser mesh of k-points may change the gradient by up to a quarter, or by 0.04 × 10²¹ V/m² where it is small.", "Where the asymmetry is near 1, Vzz's sign and axis say little."]}, "run_times": {"this_property": ["r²SCAN single point with electric field gradients (9 atoms, 2,592 k-points): 13 s on 16 vCPUs (AMD EPYC).", "r²SCAN single point with electric field gradients (9 atoms, 1,280 k-points): 22 s on 4 vCPUs (AMD EPYC).", "r²SCAN single point (9 atoms, 648 k-points): 24 s on 4 vCPUs (AMD EPYC).", "Together these used 6.5 vCPU-minutes."]}}